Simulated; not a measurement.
{"formula": "SrInF5", "space_group": "C2/c", "property": "elastic stiffness", "method": {"name": "r²SCAN, from the stresses under strains of about 1% with the atoms relaxed, at 0 K", "program": "dft", "known_error": "In our tests of r²SCAN on semiconductors and insulators without moments, the bulk modulus was typically 6% from the measured one (167 crystals), and the shear modulus 4%, mostly too high (57)."}, "notes": ["The constants are the independent ones, in Voigt's notation, with x along a and y in the plane of a and b.", "The first three moduli are a polycrystal's, as Hill's means of Reuss's and Voigt's bounds, and they give the sound speeds and the Debye temperature. The hydrostatic bulk modulus is a single crystal's, in the limit of zero pressure. The minimum conductivity is Cahill's estimate of what vibrations alone would carry in the same solid fully disordered, at high temperature, and isn't the crystal's.", "An elastically stable crystal can still have unstable vibrations.", "The remaining notes are on the crystal's structure and ground state.", "The gap of a halide in r²SCAN is typically 25 to 35% too narrow, by our tests."], "caution": "Some of these results are doubtful; see the notes after them.", "structure": {"cell": {"a": 9.679, "b": 6.948, "c": 8.185, "beta": 115.09}, "sites": [["Sr", "4e", 0, 0.4575, 0.25], ["In", "4a", 0, 0, 0], ["F", "4e", 0, 0.0839, 0.25], ["F", "8f", 0.0089, 0.2977, 0.9716], ["F", "8f", 0.2307, 0.0175, 0.6183]], "relaxed_in": "r²SCAN", "starting_structure": "a calculated one from the Alexandria database"}, "values": {"bulk_modulus_GPa": 66.4, "shear_modulus_GPa": 23.1, "young_modulus_GPa": 62.0, "poisson_ratio": 0.34, "elastically_stable": true, "elastic_constants_GPa": {"C11": 150, "C12": 19.8, "C13": 51.4, "C22": 115, "C23": 48.9, "C33": 96.3, "C44": 27.1, "C55": 47.3, "C66": 11.2, "C15": 49.6, "C25": -18.1, "C35": -20.0, "C46": -9.7}, "density_g_per_cm3": 3.96, "hydrostatic_bulk_modulus_GPa": 66.1, "bulk_modulus_bounds_GPa": [66.1, 66.8], "shear_modulus_bounds_GPa": [12.9, 33.2], "universal_anisotropy_index": 7.8, "bulk_over_shear_modulus": 2.88, "young_moduli_along_x_y_z_GPa": [37.7, 88.0, 32.5], "linear_compressibilities_along_x_y_z_per_TPa": [3.91, 5.77, 5.45], "longitudinal_sound_speed_km_per_s": 4.95, "transverse_sound_speed_km_per_s": 2.41, "mean_sound_speed_km_per_s": 2.71, "debye_temperature_K": 309, "minimum_lattice_thermal_conductivity_W_per_m_K": 0.8}, "ground_state": {"method": "r²SCAN", "program": "dft", "energy_above_hull_meV_per_atom": 47, "magnetic_order": "none"}, "notes_on_the_results": {"notes": ["The crystal is so anisotropic that its polycrystal's shear modulus, and what follows from that, is only a rough guide."]}, "run_times": {"this_property": ["r²SCAN relaxation in a fixed cell for the elastic constants, 9 runs (14 atoms, 75 k-points): from 5 s (1 step) to 33 s (5 steps) on 16 vCPUs, summing to 2.0 min."]}}